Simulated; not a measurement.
{"formula": "PbI2", "space_group": "R-3m", "property": "band gap under pressure", "method": {"name": "r²SCAN+rVV10, from cells of slightly less and more volume with the shape and atoms relaxed, at 0 K", "program": "dft", "known_error": "In our tests of r²SCAN on nine mostly stiff crystals without moments, the gap's dE/d ln V was on average 1.0 eV from the measured one and its dE/dP 7 meV per GPa, though a soft crystal's error per GPa can be many times that."}, "notes": ["Its molecules, chains or layers are only weakly bound to one another, so the modulus, and any slope per GPa, is rough.", "The slopes leave out spin–orbit coupling, which can change them.", "The remaining notes are on the crystal's structure and ground state.", "Without spin–orbit coupling, the gap in r²SCAN+rVV10 of a halide of Tl or Pb is typically about 10% too narrow.", "With spin–orbit coupling a gap in r²SCAN+rVV10 is usually too narrow, so it needn't be nearer the real one than the gap without."], "structure": {"cell": {"a": 4.56, "c": 42.418}, "sites": [["Pb", "3a", 0, 0, 0], ["Pb", "3b", 0, 0, 0.5], ["I", "6c", 0, 0, 0.1223], ["I", "6c", 0, 0, 0.289]], "relaxed_in": "r²SCAN+rVV10", "starting_structure": "a measured one from the Crystallography Open Database"}, "values": {"gap_slope_with_pressure_meV_per_GPa": -145, "gap_slope_with_log_volume_eV": 2.04, "least_direct_gap_slope_with_log_volume_eV": 2.04, "hydrostatic_bulk_modulus_GPa": 14.1}, "measured": ["Measured on PbI2 (CdI2 type, P-3m1): bulk modulus 15.44 GPa (298 K, adiabatic, Hill average of single-crystal elastic constants, Brillouin scattering).", "Measured on PbI2 (P-3m1): bulk modulus 15.3 GPa.", "Measured on PbI2 (phase not stated): pressure slope of the gap -165 meV/GPa (80 K, shift of n = 1 exciton peak)."], "ground_state": {"method": "r²SCAN+rVV10", "program": "dft", "energy_above_hull_meV_per_atom": 0, "band_gap_eV": 2.59, "band_gap_with_spin_orbit_eV": 1.74, "magnetic_order": "none"}, "notes_on_the_results": {"notes": ["With 2% less and more volume (steps of 0.02 in ln V), and the shape and atoms relaxed, the pressure changes by +0.30 and −0.26 GPa, which is a bulk modulus of 14.1 GPa. Each 1% of volume changes a by 0.26% and c by 0.47%.", "The r²SCAN+rVV10 gap changes by −42 meV when squeezed and by +40 meV when stretched, so dE/d ln V is 2.04 eV and dE/dP is −145.0 meV per GPa.", "The gap stays direct, so the least direct gap has nearly the same slope."]}, "run_times": {"this_property": ["r²SCAN+rVV10 relaxation in a fixed cell, 7 runs (6 atoms, 169 k-points): from 4 s (1 step) to 13 s (2 steps) on 16 vCPUs, summing to 49 s.", "r²SCAN+rVV10 single point with band energies, 3 runs (6 atoms, 49 k-points, bands at 25 k-points): 7 s each on 4 vCPUs (AMD EPYC), summing to 21 s.", "Together these used 14 vCPU-minutes."]}}